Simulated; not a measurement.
{"formula": "Fe5Ni3", "space_group": "Fmmm", "property": "optical response and colour of a metal", "method": {"name": "r²SCAN", "program": "dft", "known_error": "In our tests on 21 metals, its reflectance near 633 nm missed the measured one by 4 percentage points in the median, but by 19 to 28 in copper, TiN and AuAl₂, and in an earlier test by 38 in VN."}, "notes": ["The spectrum is that of independent particles, without local fields or spin–orbit coupling. The free electrons' damping isn't calculated, but taken as 0.1 eV. The transitions between bands are smeared by 0.1 eV, and their lifetimes, which would smooth peaks and dips, are left out.", "A reflectance is a flat surface's at normal incidence, and the colour is that of its mirror reflection in daylight. They and ε are means over polarisations. The film is free-standing and has that mean ε, and the sunlight is AM1.5G. The sphere is far smaller than the wavelength, and a value for a range is a mean over photon energy.", "These are the figures of the magnetic order that is given, and can change much with that order. The plasma energy and colour can be far off if the moments are false.", "The lowest plasmon is taken as the first energy at which ε₁ rises through zero with an ε₂ under 2, or under 5 if that zero is sharp. The strongest peak of energy loss can lie far higher. Over 8 eV ε₁ often grazes zero, so the plasmon can be many eV wide, and another zero could have counted. Its energy hasn't been tested against measurement.", "The remaining notes are on the crystal's structure and ground state.", "r²SCAN puts the magnetic metals Cr, Fe and Co too low in energy beside many of their compounds, so one that has been made can seem unstable, most of all where that element is among its competing phases.", "r²SCAN can give a metal moments that are too large, or that the real one lacks, and can choose the wrong order."], "caution": "The crystal's structure or ground state is in some doubt; see the notes after the results.", "values": {"unscreened_plasma_energy_of_free_electrons_eV": 6.26, "polarisation_of_plasmon_and_onset": "none, as they are those of the mean ε", "lowest_plasmon_eV": 12.16, "interband_onset_eV": null, "reflectance_percent": {"450 nm": 57, "550 nm": 60, "633 nm": 60, "650 nm": 60}, "permittivity_at_633_nm": {"ε1": -5.1, "ε2": 22}, "interband_ε2": {"0.5 eV": 50, "0.75 eV": 28, "1 eV": 24, "1.25 eV": 24, "1.5 eV": 24, "2 eV": 22, "3 eV": 15, "5 eV": 5.7}, "plasmonic_quality_−ε1/ε2_at_633_nm": 0.23, "colour_CIELAB": {"L*": 82, "a*": 0, "b*": 2, "C*": 2}, "sunlight_absorbed_by_an_opaque_piece_percent": 34, "daylight_through_a_10_nm_film_percent": 20, "width_of_hyperbolic_range_eV": 0.0, "absorption_of_a_small_sphere_in_water_um2_per_um3": {"400 to 700 nm": 14, "700 to 1350 nm": 5.1}, "mean_interband_ε2_from_800_to_2500_nm": 27}, "structure": {"cell": {"a": 4.97, "b": 7.279, "c": 10.084}, "sites": [["Fe", "4a", 0, 0, 0], ["Fe", "16j", 0.25, 0.25, 0.1262], ["Ni", "4b", 0, 0, 0.5], ["Ni", "8i", 0, 0, 0.2527]], "relaxed_in": "r²SCAN", "starting_structure": "a calculated one from the Alexandria database"}, "ground_state": {"method": "r²SCAN", "program": "dft", "energy_above_hull_meV_per_atom": 54, "magnetic_order": "ferromagnetic"}, "notes_on_the_results": {"notes": ["The free electrons' plasma energy is 6.26 eV (6.3 along a, 6.3 along b and 6.2 along c). With the transitions between bands, the lowest plasmon lies at 12.16 eV, where the mean ε₁ rises through zero and ε₂, with the free electrons' part, is 1.8.", "Up to 8 eV, the mean ε₂ of the transitions between bands has a local peak of 4.3 at 7.6 eV. It is already over 1 at 0.3 eV, the lowest energy that is looked at, so no onset is given. A clear window, in which it stays under 1 just above the plasmon, is looked for only where the plasmon lies under 5 eV.", "At 633 nm, depending on the polarisation, it reflects 63% along a, 59% along b and 59% along c, a contrast of 4 points.", "The absorption of a small sphere of it in water has no strong, clear peak between 0.5 and 5 eV, but rises to 93 μm² per μm³ by 5 eV. The sphere's plasmon needs ε₁ near −3.5 and a small ε₂.", "From 6.99 eV to 7.41 eV, ε₁ is negative for one polarisation and positive for another. But to count as hyperbolic it has to be larger in size than ε₂ in both, and no such range is 0.05 eV wide. Within that stretch it comes nearest at 7.20 eV, where ε is −0.79 + 3.7i along a, 0.38 + 3.9i along b and −0.48 + 3.6i along c.", "The remaining notes are on the crystal's structure and ground state.", "Another structure of this formula, one from Alexandria in space group Cmmm, lies 8 meV per atom below the crystal."]}, "run_times": {"this_property": ["r²SCAN single point with independent-particle optics (8 atoms, 1,024 k-points, 71 empty bands, spin-polarised): 31 min on 16 vCPUs (AMD EPYC)."]}}